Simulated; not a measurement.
{"formula": "SmCoGe", "space_group": "Pnma", "property": "phonon-limited electrical resistivity", "method": {"name": "An attempt at harmonic phonons and their coupling to each spin's electrons by linear response in PBEsol, without spin–orbit coupling", "program": "our DFT code", "known_error": "It leaves out magnons and disorder of the spins, and in our tests it gave 0.24 to 0.79 times the measured resistivities of seven magnets that are ordered at 300 K, and Fe's current a polarisation of 21%, against 77% measured in a film (arXiv:2412.20531), but no crystal in those tests has 4f moments."}, "notes": ["It's in PBEsol since we don't run r²SCAN's linear response on magnets.", "The remaining notes are on the crystal's structure and ground state.", "A real form can lie above another if it is made at high pressure or temperature. DFT can also misrank two forms, as r²SCAN puts rutile above anatase, and hcp Co above bcc.", "Sm is calculated as trivalent, with its 4f electrons held in the core, so their moment and levels are left out. Its PAW file is pslibrary's, regenerated with an added f projector that was set by agreement with VASP.", "r²SCAN puts the magnetic metals Cr, Fe and Co too low in energy beside many of their compounds, so one that has been made can seem unstable, most of all where that element is among its competing phases.", "A non-collinear magnetic order, of which none was calculated, may be lower.", "r²SCAN can give a metal moments that are too large, or that the real one lacks, and can choose the wrong order."], "caution": "The crystal's structure or ground state is in some doubt; see the notes after the results.", "structure": {"cell": {"a": 7.238, "b": 4.389, "c": 6.997}, "sites": [["Sm", "4c", 0.026, 0.25, 0.1948], ["Co", "4c", 0.3491, 0.25, 0.929], ["Ge", "4c", 0.1955, 0.25, 0.6053]], "relaxed_in": "r²SCAN", "starting_structure": "a calculated one from the Materials Project"}, "values": {"resistivity_300K_microohm_cm": null}, "ground_state": {"method": "r²SCAN", "program": "our DFT code", "energy_above_hull_meV_per_atom": 59, "magnetic_order_without_4f_moments": "antiferromagnetic"}, "notes_on_the_results": {"notes": ["No value is given. PBEsol loses its moments, so the response would be of another state than the ground state's. Either state may be the real one.", "The remaining notes are on the crystal's structure and ground state.", "Another structure of this formula, one built by analogy with a form of CeCoGe, in space group P4/nmm, lies 47 meV per atom below the crystal."]}, "run_times": {"this_property": ["Our DFT code, PBEsol single point, 2 runs (12 atoms): 22 s (400 k-points) and 35 s (48 k-points, spin-polarised) on 4 vCPUs (Intel Xeon).", "Our DFT code, PBEsol single point (12 atoms, 400 k-points, spin-polarised): 76 s on 16 vCPUs (Intel Xeon).", "Our DFT code, PBEsol relaxation (12 atoms, 200 k-points, spin-polarised, 8 steps): 4.7 min on 16 vCPUs (Intel Xeon).", "Together these used 99 vCPU-minutes."]}}